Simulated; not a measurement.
{"formula": "Sr2AlGeP", "space_group": "P2_1/m", "property": "point defect", "of": {"defect": "Ge vacancy"}, "method": {"name": "HSE06 supercell at one k-point, with the atoms held where r²SCAN+rVV10 left them after a search in PBEsol, and corrected for its size", "program": "VASP 6.6.1, with our DFT code for the band gap and the permittivities, and pydefect 0.10.1 for the correction", "known_error": "Seven anion vacancies' levels were 0.5 eV from measured ones on average."}, "notes": ["Charges from +4 to 0 were calculated, in a supercell of 50 atoms whose images lie 10.9 Å apart. There, at one mean-value k-point, away from Γ, VASP relaxed 14 defect structures with PBEsol, and then, with r²SCAN+rVV10, the best at each charge that the defect held. A relaxation stops, often at its first step in the second functional, once it is predicted to gain under 4 meV more in the first or 8 meV in the second, and that gain is counted. One that runs out of steps may have up to 50 meV left. The size correction (after Kumagai and Oba) uses a static permittivity of 17 to 22 by axis."], "caution": "Some of these results are doubtful; see the notes after them.", "structure": {"cell": {"a": 7.521, "b": 4.246, "c": 9.296, "beta": 107.16}, "sites": [["Sr", "2e", 0.176, 0.25, 0.4004], ["Sr", "2e", 0.2295, 0.25, 0.9625], ["Al", "2e", 0.5078, 0.25, 0.7311], ["Ge", "2e", 0.6812, 0.25, 0.3031], ["P", "2e", 0.8235, 0.25, 0.8238]], "relaxed_in": "r²SCAN+rVV10", "starting_structure": "a calculated one from the Alexandria database"}, "values": {"host_band_gap_eV": 0.68, "stable_charges": [2, 1, 0], "further_charges_may_be_stable": true, "transition_levels": [{"charges": "+2/+1", "above_valence_band_eV": null, "below_conduction_band_eV": null}, {"charges": "+1/0", "above_valence_band_eV": null, "below_conduction_band_eV": null}]}, "ground_state": {"method": "r²SCAN+rVV10", "program": "our DFT code", "energy_above_hull_meV_per_atom": 47, "magnetic_order": "none"}, "notes_on_the_results": {"notes": ["VASP then ran HSE06 on four of the defect's structures and on the perfect cell, with the atoms held. Those are the states that were stable in r²SCAN or might become so, and the hybrid hasn't tested any other charge. The valence-band top is the perfect cell's highest level, moved by r²SCAN's step from its k-point to the true top, and the gap of 0.7 eV is HSE06's by our DFT code.", "A carrier is widely spread in the hybrid. In so small a cell its exchange with itself and the size correction then make its level too deep, so that isn't settled.", "As the Fermi level rises through the gap, the defect's charge goes from +2 to +1, then 0. (+2/+1) isn't settled, and came out 0.25 eV above the valence-band top and 0.44 eV below the conduction-band bottom. (+1/0) isn't settled, and came out 0.42 eV above the valence-band top and 0.26 eV below the conduction-band bottom. No negative state was found to be stable in the gap.", "Counting from the valence-band top, the study from r²SCAN+rVV10's energies, in the same gap, has (+2/+1) at 0.27 eV; (+1/0) at 0.51 eV.", "At a charge of +2, its 2 nearest Al (at first 2.52 Å away) move about 0.15 Å outwards. At a charge of +1, with one unpaired electron and 38% of the atoms' spin on two Al and three Sr, its 2 nearest Al (at first 2.52 Å away) move by under 0.05 Å on average. At a charge of 0, its 2 nearest Al (at first 2.52 Å away) move about 0.1 Å inwards.", "At a charge of +1 and 0 a carrier has a wide orbital, which in so small a cell gains up to 0.09 eV too much by exchange with itself, so it may be bound that much less.", "No run was made at a negative charge, since the search stops where PBEsol shows no level of the defect's own for more electrons, so such a state isn't ruled out. That near the valence-band top, and at so high a charge, (+2/+1) may not lie in the gap at all, given the error of the correction for the cell's size.", "The study in r²SCAN has these doubts, which the hybrid hasn't tested. With the Fermi level at the valence-band top, P on Ge's site and a distant vacancy of P together cost 1.2 eV less, so there this vacancy may turn into such a pair.", "The remaining notes are on the crystal's structure and ground state.", "In r²SCAN+rVV10, a gap as narrow as this crystal's is often half the real one, or less."]}, "run_times": {"this_property": ["Our DFT code, r²SCAN single point, 2 runs (10 atoms): 9 s (36 k-points) and 24 s (144 k-points) on 4 vCPUs (AMD EPYC).", "Our DFT code, r²SCAN single point with band energies (10 atoms, 84 k-points, bands at 142 k-points): 16 s on 16 vCPUs (AMD EPYC).", "Our DFT code, r²SCAN single point with band energies, 3 runs (10 atoms, 84 k-points): from 18 s to 19 s (both of those: bands at 30 k-points) on 4 vCPUs (AMD EPYC), summing to 55 s.", "Our DFT code, HSE06 single point with band energies (10 atoms, 48 k-points, bands at 4 k-points): 1.9 min on 16 vCPUs (Intel Xeon).", "Our DFT code, r²SCAN single point with band energies (10 atoms, 72 k-points, bands at 4 k-points): 12 s on 4 vCPUs (Intel Xeon).", "Our DFT code, r²SCAN DFPT Γ-point phonons, permittivity and Born charges with their ground state (10 atoms, 84 k-points, 360-point k-mesh for the density and further k-points of its own for the field's response): 4.4 min on 16 vCPUs (Intel Xeon).", "pydefect, finite-size charge corrections, 18 runs: 1 to 4 s each on 4 vCPUs, summing to 42 s.", "Its runs, timed or not, include those on the perfect crystal, and the semilocal search for the defect's structures."]}}